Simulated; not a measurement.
{"formula": "Ag2GaAlO4", "space_group": "P-3m1", "property": "point defect", "of": {"defect": "N on O's site", "site": ["O", "2d", "1/3", "2/3", 0.0827]}, "method": {"name": "r²SCAN supercell at one k-point, searched from several starting structures in PBEsol, corrected for its size, and set against HSE06's band edges", "program": "VASP 6.6.1, with our DFT code for the band edges and the permittivity, and pydefect 0.10.1 for the correction", "known_error": "Twenty-four acceptors' levels were 0.26 eV from measured ones on average, and mostly too deep, and localised holes were up to 0.8 eV too deep; formation energies were 0.5 eV off for Schottky and Frenkel pairs, nearly all in halides, and a like calculation of neutral oxygen vacancies was 0.8 eV off."}, "notes": ["Charges from +1 to −1 were calculated, in a supercell of 96 atoms whose images lie 10.2 Å apart. There, at one mean-value k-point, away from Γ, VASP relaxed nine defect structures with PBEsol, and then, with r²SCAN, the best at each charge that the defect held. A relaxation stops, often at its first step in the second functional, once it is predicted to gain under 4 meV more in the first or 8 meV in the second, and that gain is counted. One that runs out of steps may have up to 50 meV left. The size correction (after Kumagai and Oba) uses a static permittivity of 8.2 to 11.4 by axis. Of two sites it is on the one that is lowest at a charge of −1, by 0.43 eV in PBEsol. Its other charges were started only there, and on another site its levels may differ.", "The remaining notes are on the crystal's structure and ground state.", "r²SCAN puts Cu's and Ag's filled d levels too high, so such a compound's gap is typically 0.8 to 1.5 eV too narrow, and can close."], "caution": "Some of these results are doubtful; see the notes after them.", "structure": {"cell": {"a": 2.931, "c": 12.349}, "sites": [["Ag", "2d", "1/3", "2/3", 0.253], ["Ga", "1a", 0, 0, 0], ["Al", "1b", 0, 0, 0.5], ["O", "2d", "1/3", "2/3", 0.0827], ["O", "2d", "1/3", "2/3", 0.4238]], "relaxed_in": "r²SCAN", "starting_structure": "a calculated one from the Open Quantum Materials Database"}, "values": {"host_band_gap_eV": 2.42, "stable_charges": [0, -1], "further_charges_may_be_stable": true, "transition_levels": [{"charges": "0/-1", "above_valence_band_eV": null, "below_conduction_band_eV": null}], "formation_energy_with_fermi_level_at_valence_band_top_eV": {"0": null, "-1": 5.77}, "formation_energy_with_fermi_level_in_mid_gap_eV": 4.56, "growth_for_these_energies": {"chemical_potentials_from_elements_at_0_K_eV": {"N": -1.03, "O": -0.92}, "in_equilibrium_with": ["the phases into which the crystal would decompose, in its place", "elemental Ag", "N₂ gas at 1000 K and 1 bar", "solid AgAlO₂ from the Materials Project", "solid Al₂O₃ from the Materials Project"]}, "unpaired_electrons": {"0": 1, "-1": 0}}, "ground_state": {"method": "r²SCAN", "program": "our DFT code", "energy_above_hull_meV_per_atom": 8, "magnetic_order": "none"}, "notes_on_the_results": {"notes": ["Aligned by the mean electrostatic potential, HSE06's valence-band top lies 0.69 eV below r²SCAN's, and its conduction-band bottom 0.24 eV above r²SCAN's, whose gap is 1.49 eV with the supercell's settings. Unless it is said below, a deep level stays put while those edges move, so its depth changes by that edge's shift.", "At the level (0/−1) the hole is localised on and around one Ag (one with 1 N and 1 O neighbours), though it is at the point of spreading. Its energy is taken from the orbital that it empties, in the distorted cell with that orbital filled, since r²SCAN would spread it out, and moves with the valence-band top from r²SCAN to HSE06. In our tests holes that spread this far over their neighbours came out 0.2 to 0.3 eV too deep in a cell of the usual size. It isn't known whether the defect can turn positive, since no starting structure put a second hole into the first one's distortion. It isn't clear whether one of its orbitals shifts with a band edge from r²SCAN to HSE06, which leaves its acceptor level (between 0.76 and 1.09 eV above the valence-band top) unsettled.", "At a charge of −1, it has 3 Ga at 1.95 Å and 1 Ag at 2.03 Å, where O had 3 Ga at 1.98 Å and 1 Ag at 2.10 Å. At a charge of 0 the defect has the localised hole. 23% of its orbital is on one Ag, with 11% on one N and 14% in all on two more Ag nearby. The first Ag's bond to N, of 2.03 Å, shortens by 0.03 Å, and its bond to O, of 2.12 Å, shortens by 0.02 Å.", "By these energies the crystal can't form from O₂ at 1000 K and 1 bar (−1.10 eV for O), so, of the growths that its competing phases allow, the one that needs the least of that gas is taken, whether or not it is the best. These energies put the crystal 8 meV per atom above its competing phases of other formulas, which is within the functional's error, so it is taken as level with them, which narrows the chemical potentials' range or fixes them.", "At a charge of 0 the defect can capture an electron from the conduction-band bottom, which frees 1.66 eV. Its luminescence isn't settled, since its level (0/−1) turns on whether one of its orbitals moves with a band edge, which is in doubt, so these numbers are only for information. The atoms then move, by 0.7 amu^½ Å in mass-weighted distance, and give 0.28 eV to phonons, so the emission peaks at 1.38 eV. Of that relaxation, 0.13 eV is the correction for the cell's size, mostly for the ions' polarisation beyond it. The motion and its forces are only those within the cell. By the forces that set off that motion, the phonons' mean energy is 78 meV, and so the Huang–Rhys factor is 3.6. That makes the band 0.35 eV wide at half its height in the cold, and 0.37 eV at 300 K. The two states' parabolas cross 1.7 eV up, which is the classical barrier to capture without light. Any error in HSE06's gap passes into these energies.", "Whether the perfect crystal traps a hole as deeply isn't known.", "These numbers aren't settled, and are only for information. With the Fermi level at the valence-band top, the formation energy came out at 5.01 eV at a charge of 0. Counted from the valence-band top, the runs put the level (0/−1) at 0.76 eV.", "Only the nearest neighbours are listed, so longer bonds may be left out. HSE06 often makes so wide a gap too narrow, by a few tenths of an eV or, in the widest, by over 2 eV, so levels may lie further from one edge or both than is given, and one just inside the true gap may be missed. The edges' error also passes into the formation energies of charged states, and of those with a shallow or localised carrier."]}, "run_times": {"this_property": ["Our DFT code, r²SCAN single point (8 atoms, 128 k-points): 5 s on 4 vCPUs (AMD EPYC).", "Our DFT code, HSE06 single point with band energies (8 atoms, 225 k-points, bands at 3 k-points): 62 s on 16 vCPUs (AMD EPYC).", "Our DFT code, r²SCAN single point with band energies (8 atoms, 225 k-points, bands at 4 k-points): 7 s on 4 vCPUs (AMD EPYC).", "Our DFT code, r²SCAN DFPT Γ-point phonons, permittivity and Born charges with their ground state (8 atoms, 225 k-points, further k-points of its own for the field's response): 18 s on 16 vCPUs (AMD EPYC).", "pydefect, finite-size charge corrections, 13 runs: 2 to 4 s each on 4 vCPUs (AMD EPYC), summing to 31 s.", "Its runs, timed or not, include those on the perfect crystal, and any on an element, but not those behind its hull of competing phases."]}}